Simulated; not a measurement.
{"formula": "BiCuO3", "space_group": "Pnma", "property": "pair of antisites", "of": {"defect": "Bi and Cu on each other's sites", "ends_as": "another defect, in which an exchanged atom lies far from the site that it was given", "charge": 0}, "method": {"name": "r²SCAN supercell, relaxed in a fixed cell", "program": "dft", "known_error": "It wasn't checked against measurement; in our tests larger cells changed it by up to 0.52 eV, and may change it by more where the two atoms aren't neighbours or leave their sites."}, "notes": ["Two nearby atoms of unlike elements, from among Bi and Cu, were exchanged in a supercell of 80 atoms that repeats every 10.8 Å, and all atoms were relaxed in the fixed cell.", "Only the neutral defect was calculated, though in a crystal with a gap a charged one may cost less.", "The values leave out spin–orbit coupling.", "The remaining notes are on the crystal's structure and ground state.", "r²SCAN binds monovalent Cu in oxides too weakly against divalent Cu and the metal, by about 0.1 eV for each Cu atom in our test against measurement. So it makes Cu₂O unstable against CuO and Cu, though the real one is stable.", "r²SCAN puts Cu's and Ag's filled d levels too high, so such a compound's gap is typically 0.8 to 1.5 eV too narrow, and can close."], "caution": "The crystal's structure or ground state is in some doubt; see the notes after the results.", "structure": {"cell": {"a": 8.892, "b": 6.124, "c": 5.299}, "sites": [["Bi", "4c", 0.1832, 0.25, 0.5123], ["Cu", "4a", 0, 0, 0], ["O", "4c", 0.4266, 0.25, 0.6507], ["O", "8d", 0.1701, 0.4963, 0.8163]], "relaxed_in": "r²SCAN", "starting_structure": "a calculated one from the Alexandria database"}, "values": {"energy_to_exchange_two_nearby_atoms_eV": 2.14}, "ground_state": {"method": "r²SCAN", "program": "dft", "energy_above_hull_meV_per_atom": 28, "magnetic_order": "none"}, "notes_on_the_results": {"notes": ["The cheapest pair is Bi–Cu (3.52 Å), whose exchange takes 2.14 eV.", "The exchanged Bi ends 1.0 Å from the site that it was given, so the energy is that of what the swap turns into, and not of a plain pair of antisites. The distances that shorten by 0.4 Å or more, to under 3.6 Å, are 1 Bi–Cu from 3.52 to 3.03 Å, 1 Bi–O from 3.38 to 2.78 Å and 1 Bi–O from 4.58 to 3.56 Å. One Bi atom moves by 1.0 Å.", "The crystal's gap in r²SCAN is 0.81 eV, and the swap leaves no level deep in it, and no free electrons or holes.", "A learned potential (PET-OMat) finds the crystal itself ready to distort, which may be its own error, so DFT started from the undistorted crystal. Other minima weren't looked for, and one may be lower. Also relaxed: Bi–Cu (3.42 Å), 0.80 eV higher; Bi–Cu (3.21 Å), 1.05 eV higher.", "The remaining notes are on the crystal's structure and ground state.", "The crystal's relaxation moved far from the starting structure."]}, "run_times": {"this_property": ["The learned potential PET-OMat, relaxations of a supercell with an antisite pair (80 atoms, 3 defect positions): 45 s on 16 vCPUs (Intel Xeon).", "r²SCAN relaxation in a fixed cell, 4 runs (80 atoms, 16 k-points): from 1.7 min (5 steps) to 3.6 min (9 steps) on 16 vCPUs (AMD EPYC), summing to 11 min.", "r²SCAN single point, 8 runs: from 13 s (20 atoms, 180 k-points) to 4.3 min (80 atoms, 16 k-points, spin-polarised) on 16 vCPUs (AMD EPYC), summing to 22 min.", "r²SCAN single point (20 atoms, 64 k-points): 17 s on 4 vCPUs (AMD EPYC).", "Together these used 9.0 vCPU-hours.", "Its runs, timed or not, include those on the perfect crystal."]}}